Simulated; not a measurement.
{"formula": "Rh2AlSi2", "space_group": "P-3m1", "property": "relaxed structure and formation energy", "method": {"name": "r²SCAN", "program": "dft", "known_error": "On alloys and other crystals with few anions or none in our tests, it missed measured formation enthalpies by 0.05 eV per atom and volumes by 1.5% on average. Its competing phases and elements may have used any of our builds. Put on one zero, their energies agreed within 0.13 meV per atom in nine of ten, but about one magnetic run in fifty ended in another state."}, "notes": ["A learned potential took the relaxation's first steps, and DFT finished it. No distortion of lower symmetry was looked for, except any that an order of spins or orbitals brings, so the crystal may be unstable against one.", "The hull is built from a list of measured and predicted phases of these elements, in the same method. Most of those were relaxed by a learned potential and then loosely by DFT, which in a few left the potential's cell as it was.", "In our tests the cohesive energies of 22 transition metals missed by 0.4 eV per atom on average, and a compound carries its elements' errors in proportion.", "The states at the Fermi level are averaged over about 0.1 eV.", "The formation energy is relative to fcc Rh, fcc Al and diamond Si.", "Our list of phases has no other structure of this formula, so none was compared."], "values": {"formation_energy_eV_per_atom": -0.728, "energy_above_hull_meV_per_atom": 84, "cohesive_energy_eV_per_atom": 5.49, "band_gap_eV": 0.0, "states_at_fermi_level_per_eV_per_atom": 0.25, "unenhanced_sommerfeld_coefficient_mJ_per_K2_per_mol_of_atoms": 0.6, "density_g_per_cm3": 6.68, "volume_Å3_per_atom": 14.36, "magnetic_order": "none", "dimensions_of_bonding": 3, "is_polar": false, "nearest_neighbours_Å": {"Rh–Si": 2.37, "Rh–Al": 2.51}, "neighbours": {"Rh": "5 Si (1 at 2.37, 3 at 2.53 and 1 at 2.55 Å), 3 Al at 2.51 Å and 3 Rh at 2.90 Å", "Al": "6 Rh at 2.51 Å and 6 Si at 2.92 Å", "Si": "5 Rh (1 at 2.37, 3 at 2.53 and 1 at 2.55 Å), 3 Si at 2.80 Å and 3 Al at 2.92 Å"}, "lowest_mixture_of_other_formulas": [{"formula": "Rh3Si4", "space_group": "Pnma", "share_of_atoms": 0.467, "formation_energy_eV_per_atom": -0.739, "structure_is_from": "the Materials Project"}, {"formula": "RhAl", "space_group": "Pm-3m", "share_of_atoms": 0.4, "formation_energy_eV_per_atom": -1.167, "structure_is_from": "the Materials Project"}, {"formula": "Si", "share_of_atoms": 0.133}], "energy_above_that_mixture_meV_per_atom": 84}, "structure": {"cell": {"a": 4.108, "c": 4.914}, "sites": [["Rh", "2d", "1/3", "2/3", 0.1703], ["Al", "1a", 0, 0, 0], ["Si", "2d", "1/3", "2/3", 0.6518]], "relaxed_in": "r²SCAN", "before_relaxation": {"source": "a calculated one from the Alexandria database", "space_group": "P-3m1", "cell": {"a": 4.159, "c": 4.934}, "sites": [["Rh", "2d", "1/3", "2/3", 0.1691], ["Al", "1a", 0, 0, 0], ["Si", "2d", "1/3", "2/3", 0.6524]]}}, "notes_on_the_results": {"notes": ["The relaxed crystal is itself among the listed phases, one built by analogy with a form of Co₂AlSi₂.", "No lower state came from starting with parallel spins."]}, "run_times": {"relaxation_and_ground_state": ["The learned potential PET-MAD, first guess at the structure, which DFT may not use (5 atoms): 17 s on 4 vCPUs (AMD EPYC).", "r²SCAN single point, 5 runs (5 atoms): from 5 s (525 k-points, light settings) to 10 s (525 k-points, spin-polarised, light settings) on 4 vCPUs (Intel Xeon), summing to 41 s.", "r²SCAN relaxation (5 atoms, 486 k-points, 5 steps): 10 s on 4 vCPUs (Intel Xeon).", "r²SCAN single point with band energies (5 atoms, 800 k-points, bands at 350 k-points): 19 s on 4 vCPUs (Intel Xeon).", "Together these used 5.8 vCPU-minutes."]}}